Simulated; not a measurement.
{"formula": "W6Mo5Fe", "space_group": "P-1", "property": "relaxed structure and formation energy", "method": {"name": "r²SCAN", "program": "dft", "known_error": "On magnetic metals in our tests, it missed measured formation enthalpies by 0.08 eV per atom and volumes by 2% on average. Its competing phases and elements may have used any of our builds. Put on one zero, their energies agreed within 0.13 meV per atom in nine of ten, but about one magnetic run in fifty ended in another state."}, "notes": ["A learned potential took the relaxation's first steps, and DFT finished it. No distortion of lower symmetry was looked for, except any that an order of spins or orbitals brings, so the crystal may be unstable against one.", "The values with spin–orbit coupling rest on a further run, with no atom moved and the spins started along c. All the others leave it out.", "The hull is built from a list of measured and predicted phases of these elements, in the same method. Most of those were relaxed by a learned potential and then loosely by DFT, which in a few left the potential's cell as it was.", "In our tests the cohesive energies of 22 transition metals missed by 0.4 eV per atom on average, and a compound carries its elements' errors in proportion.", "The states at the Fermi level are averaged over about 0.1 eV.", "A label such as W1 counts that element's sites, in the structure's order.", "The formation energy is relative to bcc W, bcc Mo and ferromagnetic bcc Fe.", "Our list of phases has no other structure of this formula, so none was compared.", "r²SCAN puts the magnetic metals Cr, Fe and Co too low in energy beside many of their compounds, so one that has been made can seem unstable, most of all where that element is among its competing phases. In our tests, the formation energies of CoSb, Co₂P, Zr₂Co, HfCo₂, FeGe, FeSi and Cr₃Si lay about 0.1 to 0.2 eV per atom above measured ones, but those of Pt's alloys with Cr or Fe (CrPt₃, FePt, FePt₃ and Fe₃Pt) lay about as far below.", "r²SCAN can give a metal moments that are too large, or that the real one lacks, and can choose the wrong order."], "structure": {"cell": {"a": 5.214, "b": 5.449, "c": 6.848, "alpha": 82.47, "beta": 78.04, "gamma": 79.9}, "sites": [["W", "2i", 0.1643, 0.0866, 0.3305], ["W", "2i", 0.166, 0.5832, 0.3321], ["W", "2i", 0.4975, 0.7479, 0.9997], ["Mo", "1a", 0, 0, 0], ["Mo", "2i", 0.3309, 0.169, 0.6691], ["Mo", "2i", 0.333, 0.6671, 0.6672], ["Fe", "1c", 0, 0.5, 0]], "relaxed_in": "r²SCAN", "before_relaxation": {"source": "a calculated one from the Alexandria database", "space_group": "P-1", "cell": {"a": 5.24, "b": 5.477, "c": 6.88, "alpha": 82.31, "beta": 78.1, "gamma": 79.93}, "sites": [["W", "2i", 0.1641, 0.0865, 0.3305], ["W", "2i", 0.1659, 0.5834, 0.3316], ["W", "2i", 0.4983, 0.748, 0.9998], ["Mo", "1a", 0, 0, 0], ["Mo", "2i", 0.3311, 0.1687, 0.6691], ["Mo", "2i", 0.3327, 0.6668, 0.6678], ["Fe", "1c", 0, 0.5, 0]]}}, "values": {"formation_energy_eV_per_atom": 0.057, "energy_above_hull_meV_per_atom": 64, "cohesive_energy_eV_per_atom": 6.66, "band_gap_eV": 0.0, "states_at_fermi_level_per_eV_per_atom": 0.41, "unenhanced_sommerfeld_coefficient_mJ_per_K2_per_mol_of_atoms": 0.98, "density_g_per_cm3": 14.59, "volume_Å3_per_atom": 15.54, "magnetic_order": "antiferromagnetic", "kind_of_order_is_decided_in_this_method": true, "net_moment_μB_per_formula_unit": 0.0, "formation_energy_with_spin_orbit_eV_per_atom": 0.065, "band_gap_with_spin_orbit_eV": 0.0, "states_at_fermi_level_with_spin_orbit_per_eV_per_atom": 0.41, "dimensions_of_bonding": 3, "is_polar": false, "nearest_neighbours_Å": {"W–Mo": 2.7, "W–W": 2.7, "W–Fe": 2.71}, "neighbours": {"W1": "7 Mo (4 at 2.70 to 2.75 and 3 at 3.14 to 3.17 Å), 6 W (4 at 2.71 to 2.75 and 2 at 3.15 Å) and 1 Fe at 3.12 Å", "W2": "7 Mo (3 at 2.70 to 2.73 and 4 at 3.14 to 3.15 Å), 6 W (4 at 2.71 to 2.74 and 2 at 3.13 to 3.15 Å) and 1 Fe at 2.71 Å", "W3": "6 W (4 at 2.70 to 2.75 and 2 at 3.13 to 3.15 Å), 6 Mo (3 at 2.71 to 2.72 and 3 at 3.14 to 3.17 Å) and 2 Fe at 2.73 and 3.13 Å", "Mo1": "8 W (4 at 2.70 to 2.71 and 4 at 3.14 to 3.17 Å), 4 Mo (2 at 2.71 and 2 at 3.14 Å) and 2 Fe at 2.72 Å", "Mo2": "8 W (4 at 2.70 to 2.75 and 4 at 3.14 to 3.15 Å), 5 Mo (4 at 2.71 to 2.74 and 1 at 3.19 Å) and 1 Fe at 3.12 Å", "Mo3": "8 W (4 at 2.70 to 2.73 and 4 at 3.14 to 3.17 Å), 5 Mo (3 at 2.71 to 2.74 and 2 at 3.14 to 3.15 Å) and 1 Fe at 2.72 Å", "Fe": "8 W (4 at 2.71 to 2.73 and 4 at 3.12 to 3.13 Å) and 6 Mo (4 at 2.72 and 2 at 3.12 Å)"}, "lowest_mixture_of_other_formulas": [{"formula": "WMo", "space_group": "Pm-3m", "share_of_atoms": 0.806, "formation_energy_eV_per_atom": -0.008, "structure_is_from": "OQMD"}, {"formula": "W7Mo", "space_group": "R-3m", "share_of_atoms": 0.111, "formation_energy_eV_per_atom": -0.003, "structure_is_from": "Alexandria"}, {"formula": "Fe", "share_of_atoms": 0.083}], "energy_above_that_mixture_meV_per_atom": 64}, "run_times": {"relaxation_and_ground_state": ["The learned potential PET-OMat, first guess at the structure, which DFT may not use (12 atoms): 10 s on 4 vCPUs (AMD EPYC).", "r²SCAN single point (12 atoms, 60 k-points, spin-polarised): 51 s on 4 vCPUs (Intel Xeon).", "r²SCAN single point, 18 runs: from 6 s (12 atoms, 196 k-points, light settings) to 2.3 min (24 atoms, 270 k-points, spin-polarised) on 16 vCPUs, summing to 10 min.", "r²SCAN relaxation, 5 runs (spin-polarised): from 23 s (12 atoms, 224 k-points, 6 steps) to 3.8 min (12 atoms, 528 k-points, 5 steps) on 16 vCPUs, summing to 7.9 min.", "r²SCAN single point with band energies (24 atoms, 270 k-points, bands at 292 k-points, spin-polarised): 3.1 min on 16 vCPUs (Intel Xeon).", "r²SCAN single point with density of states (24 atoms, 54 k-points, 432-point k-mesh for the density of states, spin-polarised): 90 s on 16 vCPUs (Intel Xeon).", "r²SCAN+SOC single point with density of states (24 atoms, 54 k-points, 432-point k-mesh for the density of states): 5.0 min on 16 vCPUs (Intel Xeon).", "Together these used 7.4 vCPU-hours."]}}